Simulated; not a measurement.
{"formula": "RbPSe6", "space_group": "Pca2_1", "property": "the gap in a hybrid whose exact exchange follows the crystal's screening at every distance", "method": {"name": "a range-separated dielectric-dependent hybrid, starting from the crystal as relaxed in r²SCAN+rVV10", "program": "dft", "run_in": "DD-RSH-CAM with spin–orbit coupling", "in_general": "DD-RSH-CAM (Chen et al., 2018, Phys. Rev. Materials 2, 073803) has full exact exchange at short range, and at long range a share 1/ε∞, by r²SCAN. Elements beyond Ni bring spin–orbit coupling, except beside some lanthanides. Zero-point motion is omitted. On 37 semiconductors without O or Cu, at measured cells, its mean error was 0.16 eV, and plain HSE06's 0.22. Many oxides' gaps are 0.5 to 1 eV too wide. The DFT code gives the permittivity, the screening and the levels. Our own scripts fit the range, and find the band edges, taking levels between the k-mesh's points from a like hybrid of shorter range."}, "structure": {"cell": {"a": 11.792, "b": 6.852, "c": 11.414}, "sites": [["Rb", "4a", 0.1317, 0.185, 0], ["P", "4a", 0.1659, 0.7714, 0.3091], ["Se", "4a", 0.0833, 0.6735, 0.1348], ["Se", "4a", 0.1051, 0.2559, 0.6889], ["Se", "4a", 0.1246, 0.0749, 0.3384], ["Se", "4a", 0.1297, 0.9327, 0.6098], ["Se", "4a", 0.1354, 0.5629, 0.4477], ["Se", "4a", 0.1456, 0.7352, 0.7798]], "relaxed_in": "r²SCAN+rVV10", "starting_structure": "a measured one from the Crystallography Open Database"}, "values": {"band_gap_by_DD-RSH-CAM_in_eV": 3.02, "excess_of_the_least_direct_gap_over_the_band_gap_by_DD-RSH-CAM_in_eV": 0.02, "electronic_permittivity_by_r²SCAN": 6.59, "inverse_range_of_the_screening_in_Å⁻¹": 1.16}, "notes_on_the_results": {"notes": ["The DFT code calculated the crystal as relaxed in r²SCAN+rVV10, with no atom moved, and made its orbitals self-consistent in the dielectric-dependent hybrid DD-RSH-CAM. Here its share of exact exchange falls from 100% at short range to 15.2% at long range, and the rest is PBE's. The share is half way down when two electrons are 0.41 Å apart.", "The share at long range is the inverse of the electronic permittivity, which by perturbation theory in r²SCAN is 6.59, the mean of the principal values 6.19, 6.68 and 6.89.", "The inverse range, μ = 1.16 Å⁻¹, is fitted to the screening, as calculated at 2098 wavevectors in the random-phase approximation on r²SCAN's bands.", "Band gap in DD-RSH-CAM, with spin–orbit coupling: 3.02 eV, indirect, from a point near k = (0.5, 0.08, 0.33) to a point near k = (0.42, 0.12, 0). At their nearest, the two edges' k-points lie 0.19 Å⁻¹ apart. The least direct gap is 3.04 eV, at a point near k = (0.35, 0.13, 0.04). Without the coupling the band gap is 3.07 eV. The change that the coupling makes was found on a coarser k-mesh. Here k is in the reciprocal axes of the conventional cell."]}, "run_times": {"this_calculation": ["r²SCAN DFPT permittivity and Born charges with their ground state (32 atoms, 16 k-points, further k-points of its own for the field's response): 5.3 min on 16 vCPUs (Intel Xeon).", "RPA@r²SCAN dielectric matrix at one q-point with its ground state (32 atoms, 2 k-points, 3,847 empty bands, 100 eV screening cutoff): 5.8 min on 16 vCPUs (AMD EPYC).", "DD-RSH-CAM single point, 2 runs (32 atoms): 95 s (4 k-points) and 3.3 min (8 k-points) on 32 vCPUs.", "DD-RSH-CAM's screened stand-in single point with band energies, 2 runs (32 atoms): 5.1 min (4 k-points, bands at 9 k-points) and 5.3 min (8 k-points, bands at 7 k-points) on 32 vCPUs (AMD EPYC).", "r²SCAN+SOC single point with band energies (32 atoms, 12 k-points, with a search for the band edges over many further k-points): 1.8 min on 16 vCPUs (Intel Xeon).", "DD-RSH-CAM+SOC single point (32 atoms, 4 k-points): 16 min on 32 vCPUs (AMD EPYC).", "DD-RSH-CAM's screened stand-in+SOC single point with band energies (32 atoms, 4 k-points, bands at 3 k-points): 18 min on 32 vCPUs (AMD EPYC).", "Together these used 29 vCPU-hours."]}}